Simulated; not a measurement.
{"material": "amorphous La₆₀Zr₄₀ oxide", "nominal_atomic_percent": {"La": 22.22, "O": 62.96, "Zr": 14.81}, "how_its_cells_were_made": "The learned potential PET-MAD-S 1.6 cooled 6 melts of about 99 atoms (starting temperature 3900 to 4500 K) at 95 to 300 K/ps, with its pressure corrected to DFT's, to 45% of their starting temperature, and then to 300 K in a few ps. VASP, in r²SCAN+rVV10 without spin, then relaxed each glass's atoms and volume at 0 K. Springs kept the hot anions from pairing. So fast a quench leaves more disorder than a real glass has, and the composition may really crystallise or unmix.", "cells": 6, "density": {"method": "The volume that VASP's r²SCAN+rVV10 gave after the learned potential's quench.", "known_error": "It was 4% from the measured density (root mean square) in 45 oxide glasses and dense films.", "g_per_cm3": 6.0}, "thermal_conductivity": {"method": "Calculated by the harmonic theory of Allen and Feldman, in r²SCAN+rVV10 without spin, by our plane-wave PAW DFT code. That relaxed each cell's atoms again at its volume, to 0.003 eV/Å, and found its force constants by perturbation theory, at 500 eV and Γ. They were interpolated to 4×4×4 wavevectors, with the long-ranged forces of the Born charges. A mode's diffusivity sums its couplings to the others by the heat flux, and we gave that sum's delta function a Gaussian's standard deviation of 0.91 to 0.94 meV, which is four spacings of the lower half of the modes. The modes have Bose–Einstein statistics, and the structure is frozen at every temperature. Anharmonicity, the long free paths of sound waves, any electrons' heat and a film's interfaces are left out.", "known_error": "It usually reads low, and it failed its check on films. For about 55 bulk oxide glasses at room temperature, it gave a median 0.8 of the measured value, and 0.65 to 1.1 for eight in ten. About a quarter of those were measured as diffusivities, which we multiplied by our own heat capacities. For 19 oxide and nitride films the median was 0.8 too, but that range was 0.5 to 1.6, and it predicted the changes between one laboratory's films no better than assuming none. In–Zn and In–Ga–Zn oxides read 0.45 to 0.75, and no oxide of Hf or Zr could be checked. Other temperatures are nearly unchecked, and the cold values can be much lower still, as Si₃N₄'s was at 100 K.", "numerical_tests": "In tests on three to fourteen oxide cells each, other k-points, a higher cutoff or HSE06 moved the value at 300 K by under 2%. Twice the atoms moved Al₂O₃'s by 2%, and SiO₂'s by −1 ± 8%. VASP's force constants, with our own sum, agreed within 3% in two cells.", "cautions": ["Some of these results are doubtful; see the notes after them."], "at_300_k_w_per_m_k": 0.799, "its_standard_error_over_the_cells": 0.01, "by_cell_at_300_k_w_per_m_k": {"1": 0.764, "2": 0.824, "3": 0.801, "4": 0.819, "5": 0.765, "6": 0.821}, "thermal_diffusivity_at_300_k_mm2_per_s": 0.356, "by_temperature_w_per_m_k": {"100 K": 0.434, "150 K": 0.584, "200 K": 0.686, "250 K": 0.754, "300 K": 0.799, "400 K": 0.853, "500 K": 0.881, "600 K": 0.898}, "notes_on_the_results": {"cautions": ["In cell 2, the Bragg reflections are near or over our limit for a glass, so there may be some crystalline order.", "In cells 2 and 6, some interpolated modes away from Γ are imaginary, and are left out.", "In cell 6, halving or doubling the Gaussian changes the value at 100 K by 11%."]}}, "minimum_thermal_conductivity": {"method": "Cahill and Pohl's formula, for comparison, with the speeds of sound from Voigt's averages of VASP's r²SCAN+rVV10 elastic constants. For those a learned potential proposed how the ions follow a strain.", "known_error": "For about 75 oxides and nitrides, the value at 300 K was a median 1.0 times the measured one, and 0.7 to 1.6 for eight in ten. Such cells' Young's moduli average about a fifth under the measured ones, so the speeds are probably a tenth low.", "longitudinal_and_transverse_speeds_km_per_s": [5.03, 2.58], "at_300_k_w_per_m_k": 0.84, "at_high_temperature_w_per_m_k": 0.93}, "thermodynamics": {"method": "Our harmonic sums over the same r²SCAN+rVV10 modes of our DFT code, at constant volume.", "known_error": "They weren't checked against measurements. They leave out anharmonicity, expansion, the glass transition and the configurational entropy.", "heat_capacity_j_per_g_k": {"100 K": 0.174, "150 K": 0.254, "200 K": 0.31, "250 K": 0.348, "300 K": 0.374, "400 K": 0.406, "500 K": 0.423, "600 K": 0.433}, "vibrational_entropy_at_300_k_j_per_k_and_mole_of_atoms": 23.3, "zero_point_energy_mev_per_atom": 56.4}, "vibrations": {"method": "Our sums over the same harmonic r²SCAN+rVV10 modes and Allen–Feldman diffusivities of our DFT code, with the cells pooled. A participation ratio is 1 where all atoms share a mode's energy equally.", "known_error": "They weren't checked against measurements. In four cells of various glasses, VASP's wavenumbers agreed within about 5 cm⁻¹ (root mean square). So small a cell describes the lowest band poorly, and overstates a localised mode's participation ratio.", "columns": ["per cent of the modes", "their mean diffusivity in mm²/s", "per cent of the conductivity at 300 K", "their mean participation ratio at Γ", "per cent of the infrared intensity at Γ, by the Born charges of every cell"], "by_wavenumber_per_cm": {"0 to 50": [2.3, 0.86, 6.9, 0.18, 0.3], "50 to 100": [9.7, 0.51, 16.8, 0.24, 1.6], "100 to 150": [11.7, 0.417, 16.2, 0.3, 3.4], "150 to 200": [10.5, 0.338, 11.5, 0.4, 9.2], "200 to 250": [9.9, 0.282, 8.7, 0.41, 12.4], "250 to 300": [9.9, 0.294, 8.7, 0.4, 16.8], "300 to 350": [9.4, 0.312, 8.3, 0.37, 19.1], "350 to 400": [8.1, 0.301, 6.5, 0.36, 12.2], "400 to 450": [6.9, 0.29, 4.9, 0.33, 7.9], "450 to 500": [6.1, 0.292, 4.1, 0.29, 5.6], "500 to 550": [5.0, 0.309, 3.2, 0.3, 4.3], "550 to 600": [3.7, 0.314, 2.2, 0.28, 3.1], "600 to 650": [2.5, 0.293, 1.3, 0.22, 1.8], "650 to 700": [2.6, 0.157, 0.6, 0.15, 1.3], "700 to 750": [1.4, 0.073, 0.1, 0.08, 0.8], "750 to 800": [0.3, 0.013, 0.0, 0.05, 0.1], "800 to 850": [0.1, 0.005, 0.0, 0.05, 0.0]}}, "dielectric_response": {"method": "Perturbation theory in r²SCAN+rVV10 by our DFT code, on a shifted 2×2×2 mesh, with the ions' part from the harmonic modes at Γ. One soft mode can dominate that part in a cell, so these are medians over every cell.", "known_error": "These weren't themselves checked against measurements. In 356 oxide cells both constants were a median 2% above those of a method in VASP, whose static constant erred by about 25% against measured oxides. That one was 1.6 to 1.8 times too high for five of nine films with much La or Zr, and only 0.4 to 0.6 of the four highest measured constants, those of Nb₂O₅, SrTa₂O₆, LaLuO₃ and a bismuth borate.", "electronic_dielectric_constant": 4.41, "static_dielectric_constant": 25.5, "mean_born_charges_e": {"La": 4.19, "O": -2.63, "Zr": 4.92}}, "notes_on_the_results": {"remarks": ["3 of the 6 melts showed Bragg peaks at first, and ended amorphous only when cooled again, faster."]}, "run_times": ["r²SCAN+rVV10 relaxation, perturbation theory with a field and Allen–Feldman sums in our DFT code, 6 runs (97 to 100 atoms): 452 to 744 s each on 16 vCPUs (AMD EPYC)."]}